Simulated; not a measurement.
{"formula": "HgPdP2O7", "space_group": "C2/c", "property": "Bader charges", "method": {"name": "r²SCAN, with Bader's analysis of the density", "program": "our DFT code", "known_error": "In our tests on over 100 crystals, our DFT code's and VASP's mean charges of an element differed by 0.01 e in the median, and by about 0.3 e at most, in perchlorates, where our DFT code's match a calculation with all the electrons."}, "notes": ["Sites are numbered by element in the order of the structure's list, and are given only where an element's atoms differ by 0.05 e or more.", "A Bader charge is not an oxidation state: in a salt it's usually smaller, and in an alloy it also counts how the atoms share the space.", "Our own script averages the atoms' charges, and gives any maximum of the density on a bond between two like atoms of a non-metal or metalloid to those atoms.", "The values leave out spin–orbit coupling.", "The remaining notes are on the crystal's structure and ground state.", "In our tests on compounds of Rh, Ir, Pd, Pt or Au with oxygen or a halogen, the gap in r²SCAN was typically 30 to 50% narrower than HSE06's, which may itself be too wide."], "structure": {"cell": {"a": 14.308, "b": 4.903, "c": 8.886, "beta": 101.24}, "sites": [["Hg", "4c", 0.25, 0.25, 0], ["Pd", "4a", 0, 0, 0], ["P", "8f", 0.1011, 0.3649, 0.2761], ["O", "4e", 0, 0.5208, 0.25], ["O", "8f", 0.1047, 0.2212, 0.1247], ["O", "8f", 0.1069, 0.178, 0.4143], ["O", "8f", 0.1782, 0.4181, 0.7976]], "relaxed_in": "r²SCAN", "starting_structure": "a calculated one from the Materials Project"}, "values": {"mean_charges_e": {"Hg": 1.25, "Pd": 1.04, "P": 3.86, "O": -1.43}, "charges_of_unlike_sites_e": {"O1": -1.61, "O2": -1.4, "O3": -1.42, "O4": -1.39}, "mean_basin_volumes_Å3": {"Hg": 21.1, "Pd": 18.3, "P": 2.9, "O": 15.4}}, "ground_state": {"method": "r²SCAN", "program": "our DFT code", "energy_above_hull_meV_per_atom": 0, "magnetic_order": "none"}, "run_times": {"this_property": ["Our DFT code, r²SCAN single point with Bader charges (22 atoms, 120 k-points): 15 s on 16 vCPUs (AMD EPYC)."]}}